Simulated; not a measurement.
{"formula": "YCuOSe", "space_group": "P4/nmm", "property": "point defect", "of": {"defect": "Cu vacancy"}, "method": {"name": "DD-RSH-CAM supercell at one k-point, with the atoms held where r²SCAN left them after a search in PBEsol, and corrected for its size", "program": "VASP 6.6.1, with our DFT code for the band gap and the permittivities, and pydefect 0.10.1 for the correction"}, "notes": ["Charges from +1 to −1 were calculated, in a supercell of 64 atoms whose images lie 11.0 Å apart. There, at one mean-value k-point, away from Γ, VASP relaxed seven defect structures with PBEsol, and then, with r²SCAN, the best at each charge that the defect held. A relaxation stops, often at its first step in the second functional, once it is predicted to gain under 4 meV more in the first or 8 meV in the second, and that gain is counted. One that runs out of steps may have up to 50 meV left. The size correction (after Kumagai and Oba) uses a static permittivity of 14 to 21 by axis.", "A shallow level's depth isn't the hybrid's own, since the model takes its mass and permittivity from the study in r²SCAN.", "The remaining notes are on the crystal's structure and ground state.", "r²SCAN puts Cu's and Ag's filled d levels too high, so such a compound's gap is typically 0.6 to 1.1 eV too narrow, and can close."], "caution": "Some of these results are doubtful; see the notes after them.", "structure": {"origin_choice": 2, "cell": {"a": 3.872, "c": 8.737}, "sites": [["Y", "2c", 0.25, 0.25, 0.3723], ["Cu", "2a", 0.75, 0.25, 0], ["O", "2b", 0.75, 0.25, 0.5], ["Se", "2c", 0.25, 0.25, 0.8185]], "relaxed_in": "r²SCAN", "starting_structure": "a calculated one from the Materials Cloud three-dimensional crystals database, as copied in the data set Massive Atomic Diversity"}, "values": {"host_band_gap_eV": 3.01, "stable_charges": [0, -1], "transition_levels": [{"charges": "0/-1", "above_valence_band_eV": 0.04, "below_conduction_band_eV": 2.97, "kind": "shallow acceptor"}]}, "ground_state": {"method": "r²SCAN", "program": "our DFT code", "energy_above_hull_meV_per_atom": 13, "magnetic_order": "none"}, "notes_on_the_results": {"notes": ["VASP then ran DD-RSH-CAM on two of the defect's structures and on the perfect cell, with the atoms held. Those are the states that were stable in r²SCAN or might become so, and the hybrid hasn't tested any other charge. The valence-band top is the perfect cell's highest level, moved by r²SCAN's step from its k-point to the true top, and the gap of 3.0 eV is DD-RSH-CAM's by our DFT code. DD-RSH-CAM's share of exact exchange falls from 100% at short range to 14% at long range, which is the inverse of the crystal's electronic permittivity, and is half way between at 0.4 Å. In our tests DD-RSH-CAM gives Cu₂O its measured gap, but makes those of CuCl, CuBr and CuI 0.5 to 0.8 eV too wide.", "As the Fermi level rises through the gap, the defect's charge goes from 0 to −1. (0/−1) is shallow: no deeper state of its hole was found, and a hydrogen-like model with a calculated band mass of 1.1 free-electron masses binds it by roughly 0.043 eV. No positive state was found to be stable in the gap.", "Counting from the valence-band top, the study from r²SCAN's energies, in HSE06's gap of 2.4 eV, has (0/−1) shallow, about 0.043 eV from the valence-band top by a hydrogen-like model.", "At a charge of −1, its 4 nearest Se (at first 2.50 Å away) move by under 0.05 Å on average, and its 4 nearest Cu (at first 2.74 Å away) move by under 0.05 Å on average.", "In DD-RSH-CAM some of the charge is in a band at a charge of 0, so that state is left out.", "These further numbers aren't settled. A state at a charge of 0 isn't counted, since some of the charge is in a band. If it is counted, then by DD-RSH-CAM's own states, at 0 and −1, (0/−1) lies 0.35 eV above the valence-band top. The energy of so spread a hole depends on the cell. At its one k-point, the perfect crystal's highest filled level lies 0.08 eV below the valence-band top, and the hole gains up to 0.26 eV by exchange with itself."], "on_the_method": {"known_error": "This sort of defect wasn't checked systematically, but donors' levels deeper than 0.1 eV were 0.4 eV from measured ones on average, and anion vacancies' 0.2 eV."}}, "run_times": {"this_property": ["Our DFT code, r²SCAN DFPT permittivity and Born charges with their ground state (8 atoms, 100 k-points, further k-points of its own for the field's response): 45 s on 4 vCPUs (AMD EPYC).", "Our DFT code, RPA@r²SCAN dielectric matrix at one q-point with its ground state (8 atoms, 4 k-points, 1,175 empty bands, 150 eV screening cutoff): 13 s on 16 vCPUs (AMD EPYC).", "Our DFT code, DD-RSH-CAM single point (8 atoms, 72 k-points): 24 s on 16 vCPUs (AMD EPYC).", "Our DFT code, DD-RSH-CAM's screened stand-in single point with band energies (8 atoms, 72 k-points, bands at 1 k-point): 32 s on 16 vCPUs (AMD EPYC).", "Our DFT code, r²SCAN single point (8 atoms, 72 k-points): 7 s on 4 vCPUs (AMD EPYC).", "Our DFT code, HSE06 single point with band energies (8 atoms, 72 k-points, bands at 1 k-point): 24 s on 16 vCPUs (AMD EPYC).", "Our DFT code, r²SCAN single point with band energies (8 atoms, 128 k-points, bands at 4 k-points): 8 s on 4 vCPUs (AMD EPYC).", "Our DFT code, r²SCAN DFPT Γ-point phonons, permittivity and Born charges with their ground state (8 atoms, 100 k-points, further k-points of its own for the field's response): 24 s on 16 vCPUs (AMD EPYC).", "pydefect, finite-size charge corrections, 7 runs: 2 to 3 s each on 4 vCPUs (AMD EPYC), summing to 17 s.", "Its runs, timed or not, include those on the perfect crystal, and the semilocal search for the defect's structures."]}}